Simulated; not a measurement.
{"formula": "Ni6O7", "space_group": "P-1", "property": "refractive index and optical absorption", "method": {"name": "r²SCAN+U by independent particles, moved to HSE06's gap, without excitons, local fields, phonons or spin–orbit coupling", "program": "dft", "known_error": "We have no test on magnets, and in our tests on 54 other crystals with direct gaps over 1.2 eV, it missed the refractive index measured below the gap by 3% on average."}, "notes": ["HSE06 can hold up moments and open a false gap in a compound that is really a metal, as many with one d electron or a mixed valence are.", "The onsets share the error of HSE06's gap. In our tests on 44 magnetic insulators of 3d metals, HSE06 missed the measured gap, mostly an edge of absorption, by 0.7 eV on average, and was usually too wide.", "The remaining notes are on the crystal's structure and ground state.", "In our tests on oxides of divalent Mn or Ni, the gap in r²SCAN with a U was mostly too narrow, by up to 1.8 eV.", "r²SCAN+U can choose the wrong magnetic order, or give one to a crystal that really has none."], "caution": "Some of these results are doubtful; see the notes after them.", "structure": {"cell": {"a": 5.039, "b": 5.809, "c": 8.915, "alpha": 89.83, "beta": 83.59, "gamma": 73.02}, "sites": [["Ni", "1a", 0, 0, 0], ["Ni", "1c", 0, 0.5, 0], ["Ni", "2i", 0.1459, 0.2124, 0.7163], ["Ni", "2i", 0.2741, 0.9315, 0.4316], ["Ni", "2i", 0.2881, 0.4283, 0.4279], ["Ni", "2i", 0.4237, 0.1469, 0.1472], ["Ni", "2i", 0.4385, 0.6368, 0.1434], ["O", "2i", 0.0062, 0.2302, 0.5112], ["O", "2i", 0.1693, 0.4804, 0.2106], ["O", "2i", 0.1674, 0.9333, 0.1993], ["O", "2i", 0.2924, 0.1839, 0.9273], ["O", "2i", 0.3, 0.6673, 0.9326], ["O", "2i", 0.4573, 0.3624, 0.6301], ["O", "2i", 0.4665, 0.9065, 0.638]], "relaxed_in": "r²SCAN+U (U = 2.4 eV on Ni)", "starting_structure": "a calculated one from the Materials Project"}, "values": {"refractive_index_at_long_wavelengths": 2.56, "electronic_permittivity": 6.55, "refractive_index_at_589_nm": 3.2, "refractive_index_at_589_nm_by_polarisation": {"at 13° from c": 2.52, "at 34° from a": 3.26, "at 45° from b": 3.71}, "birefringence_at_long_wavelengths": 0.476, "birefringence_at_589_nm": 1.192, "abbe_number": null, "onset_of_direct_absorption_at_1_per_μm_eV": 1.98, "onset_above_band_gap_eV": 0.29, "onset_of_direct_absorption_at_10_per_μm_eV": 2.24, "direct_absorption_at_589_nm_per_μm": 6.1, "efficiency_of_an_ideal_solar_cell_0.5_μm_thick_by_direct_absorption_percent": 19.3}, "ground_state": {"method": "r²SCAN+U", "program": "dft", "energy_above_hull_meV_per_atom": 56, "magnetic_order": "antiferromagnetic"}, "notes_on_the_results": {"notes": ["Every transition is moved up by 1.31 eV, which makes the least direct gap 1.94 eV, as in HSE06. The band gap in HSE06 is 1.69 eV, and without phonons nothing is absorbed between the two.", "The transition across r²SCAN+U's least direct gap is forbidden or nearly so: its Kane energy 2|p|²/m is under 0.01 eV. No transition at that point up to 3.0 eV higher has a mean Kane energy of 1 eV.", "The polarisations' onsets lie close together: their spread, from where one reaches 1 per μm to where all do, is 0.08 eV.", "Up to 9 eV, the mean ε₂, smoothed, has peaks of 7.5 at 3.1 eV and 7.0 at 5.9 eV.", "Light of 589 nm lies above the direct gap, so the index there is the real part of a complex one, which we haven't tested and which can change fast with the wavelength. The mean index rises by 0.1934 from 656 to 486 nm, for an Abbe number of 11.4, which doesn't count, since the crystal absorbs at or near those wavelengths.", "Sunlight (AM1.5G) offers 22.8 mA/cm² above the band gap of 1.69 eV, of which a film 500 nm thick on a mirror, with no reflection at its front, absorbs 15.2 by direct transitions. With only the radiative loss of a perfect absorber with that gap, a film's efficiency would be 19.3%. That is as uncertain as the absorption near the edge.", "The shift exceeds the gap that it corrects, so the strength of the absorption near the edge is uncertain. Where that absorption is strong, the index is uncertain too, even at long wavelengths. In a magnet one shift for all transitions is crude, and those within an ion's own shell, which colour many such crystals, are missing.", "The remaining notes are on the crystal's structure and ground state.", "Against the structure on which the magnetic orders were first compared, the lowest one's relaxation strains the crystal by up to 2.0% and shifts atoms by up to 0.10 Å."]}, "run_times": {"this_property": ["HSE06 single point with band energies (52 atoms, 16 k-points, bands at 5 k-points, spin-polarised): 1.7 min on 32 vCPUs (AMD EPYC).", "r²SCAN+U single point with independent-particle optics, 2 runs (52 atoms, 224 k-points, spin-polarised): 17 min (1 k-point for the optics, 182 empty bands) and 2.8 h (243 empty bands) on 32 vCPUs.", "Together these used 98 vCPU-hours."]}}